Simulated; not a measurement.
{"formula": "Na2MgSiO4", "space_group": "Pna2_1", "property": "relaxed structure and formation energy", "method": {"name": "r²SCAN", "program": "dft", "known_error": "On oxides and halides in our tests, it missed measured formation enthalpies by 0.07 eV per atom and volumes by 1% on average. Its competing phases and elements may have used any of our builds. Put on one zero, their energies agreed within 0.13 meV per atom in nine of ten, but about one magnetic run in fifty ended in another state."}, "notes": ["The hull is built from a list of measured and predicted phases of these elements, in the same method. Most of those were relaxed by a learned potential and then loosely by DFT, which in a few left the potential's cell as it was.", "A label such as Na1 counts that element's sites, in the structure's order.", "The formation energy is relative to bcc Na, hcp Mg, diamond Si and O₂ molecules.", "The gap in r²SCAN is typically 20 to 30% too narrow, by our tests."], "values": {"formation_energy_eV_per_atom": -2.666, "energy_above_hull_meV_per_atom": 0, "cohesive_energy_eV_per_atom": 5.15, "band_gap_eV": 4.58, "gap_is_direct": false, "least_direct_gap_eV": 4.6, "density_g_per_cm3": 2.67, "volume_Å3_per_atom": 12.64, "magnetic_order": "none", "dimensions_of_bonding": 3, "is_polar": true, "nearest_neighbours_Å": {"Si–O": 1.64, "Mg–O": 1.93, "Na–O": 2.25}, "neighbours": {"Na1": "5 O at 2.29 to 2.73 Å", "Na2": "5 O (4 at 2.25 to 2.32 and 1 at 3.03 Å) [2 more O at 3.32 to 3.41 Å]", "Mg": "4 O at 1.93 to 1.96 Å [MgO₄ tetrahedron, angles 105 to 115°]", "Si": "4 O at 1.64 Å [SiO₄ tetrahedron]", "O1": "1 Si at 1.64 Å, 1 Mg at 1.94 Å and 3 Na (1 at 2.27, 1 at 2.62 and 1 at 2.73 Å)", "O2 and O3": "1 Si at 1.64 Å, 1 Mg at 1.93 to 1.95 Å and 2 Na at 2.25 to 2.34 Å", "O4": "1 Si at 1.64 Å, 1 Mg at 1.96 Å and 3 Na (1 at 2.32, 1 at 2.35 and 1 at 3.03 Å)"}, "shortest_distances_of_other_pairs_Å": {"Na–Si": 3.02, "Na–Mg": 3.09, "Na–Na": 3.12, "Mg–Si": 3.22}, "lowest_mixture_of_other_formulas": [{"formula": "Na2SiO3", "space_group": "Cmc2_1", "share_of_atoms": 0.75, "formation_energy_eV_per_atom": -2.555, "structure_is_from": "the Materials Project"}, {"formula": "MgO", "space_group": "Fm-3m", "share_of_atoms": 0.25, "formation_energy_eV_per_atom": -2.973, "structure_is_from": "the Materials Project"}], "energy_above_that_mixture_meV_per_atom": -7}, "measured": ["Measured at 293 K: a = 10.835 Å, b = 5.279 Å and c = 7.067 Å (Withers et al., Acta Crystallographica B, 1997; COD 2101699). The relaxed volume is 0.1% larger. In the measured cell, the relaxed fractional coordinates put every atom within 0.17 Å of its measured place.", "Measured: volume 12.63 Å³/atom (293 K, diffraction)."], "structure": {"cell": {"a": 10.91, "b": 5.267, "c": 7.038}, "sites": [["Na", "4a", 0.0892, 0.237, 0], ["Na", "4a", 0.1572, 0.7088, 0.2461], ["Mg", "4a", 0.1577, 0.6979, 0.75], ["Si", "4a", 0.0939, 0.194, 0.498], ["O", "4a", 0.0526, 0.7473, 0.9696], ["O", "4a", 0.111, 0.8875, 0.5273], ["O", "4a", 0.1444, 0.338, 0.6884], ["O", "4a", 0.1707, 0.2778, 0.3074]], "relaxed_in": "r²SCAN", "before_relaxation": {"source": "a measured one from the Crystallography Open Database", "space_group": "Pna2_1", "cell": {"a": 10.835, "b": 5.279, "c": 7.067}, "sites": [["Na", "4a", 0.086, 0.24, 0], ["Na", "4a", 0.148, 0.704, 0.256], ["Mg", "4a", 0.158, 0.704, 0.774], ["Si", "4a", 0.096, 0.202, 0.529], ["O", "4a", 0.052, 0.756, 0.993], ["O", "4a", 0.11, 0.895, 0.543], ["O", "4a", 0.151, 0.331, 0.722], ["O", "4a", 0.181, 0.28, 0.347]]}}, "notes_on_the_results": {"notes": ["DFT reaches this structure both by itself and after a learned potential has taken the relaxation's first steps. No distortion of lower symmetry was looked for, except any that an order of spins or orbitals brings, so the crystal may be unstable against one.", "Through its 5 O, each Na shares edges with 2 Na, 1 Mg and 1 Si, and corners with 4 Na (Na–O–Na 91 to 160°), 3 Mg and 3 Si. Through its 4 O, Mg shares edges with 2 Na, and corners with 6 Na and 4 Si. Through its 4 O, Si shares edges with 2 Na, and corners with 6 Na and 4 Mg.", "Another structure of this formula, a measured one (COD 2106243) in space group Pc, lies 2 meV per atom below the crystal, which counts as a tie, and has nearly the same volume.", "The relaxed crystal is itself among the listed phases, one from the Materials Project, and the Materials Project or the COD lists a sample in its space group.", "No moments survive from a start with parallel spins.", "The band gap is indirect, from the zone-boundary point k = (0.5, 0.5, 0.5) to Γ. The least direct gap lies at Γ. Here k is in the reciprocal axes of the conventional cell."]}, "run_times": {"relaxation_and_ground_state": ["The learned potential PET-MAD, first guess at the structure, which DFT may not use (32 atoms): 15 s on 4 vCPUs (AMD EPYC).", "r²SCAN single point, 3 runs (32 atoms): from 9 s (36 k-points, spin-polarised) to 16 s (108 k-points) on 16 vCPUs (AMD EPYC), summing to 41 s.", "r²SCAN relaxation, 2 runs (32 atoms, 5 steps): 10 s (18 k-points) and 15 s (36 k-points) on 16 vCPUs (AMD EPYC).", "r²SCAN single point with band energies, 2 runs (32 atoms, 36 k-points): 11 s (bands at 12 k-points) and 23 s (bands at 53 k-points) on 16 vCPUs (AMD EPYC).", "Together these used 28 vCPU-minutes."]}}